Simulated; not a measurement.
{"formula": "TlPbI2Br", "space_group": "Cmcm", "property": "band gap", "method": {"name": "HSE06, without phonons or spin–orbit coupling, but for the values that name the coupling", "program": "dft", "known_error": "In our tests on 56 compounds of Tl, Pb or Bi, HSE06 without spin–orbit coupling missed the measured gap by 0.5 eV on average, and was usually too wide."}, "notes": ["HSE06's band edges were sought on its k-mesh, at points where the ground state's bands lie at or near their edges, and where its own levels pointed to a narrower gap. So a place that symmetry doesn't fix is usually taken from those bands, and is only rough.", "The change that spin–orbit coupling makes to the gap is from HSE06 made self-consistent with it.", "If this is a halide perovskite, its gap with the coupling is far too narrow: in our tests by 0.5 eV with germanium, and in static cubic cells by 1.1 to 2.1 with tin and 1.5 with lead.", "Coordinates of k are in the reciprocal axes of the conventional cell."], "values": {"band_gap_eV": 3.01, "gap_type": "indirect, but nearly direct", "valence_top_at": "zone-boundary point k = (0, 1, 0)", "conduction_bottom_at": "near k = (0, 1, 0.22)", "least_direct_gap_eV": 3.03, "least_direct_gap_at": "zone-boundary point k = (0, 1, 0)", "band_gap_with_spin_orbit_eV": 2.12, "gap_type_with_spin_orbit": "direct, or nearly so", "least_direct_gap_with_spin_orbit_eV": 2.12}, "structure": {"cell": {"a": 4.602, "b": 14.974, "c": 11.135}, "sites": [["Tl", "4c", 0, 0.2665, 0.25], ["Pb", "4a", 0, 0, 0], ["I", "8f", 0, 0.356, 0.5591], ["Br", "4c", 0, 0.923, 0.25]], "relaxed_in": "r²SCAN+rVV10", "starting_structure": "a calculated one from the Alexandria database"}, "ground_state": {"method": "r²SCAN+rVV10", "program": "dft", "energy_above_hull_meV_per_atom": 3, "band_gap_eV": 2.64, "band_gap_with_spin_orbit_eV": 1.78, "magnetic_order": "none"}, "notes_on_the_results": {"notes": ["At their nearest, the two edges' k-points lie 0.13 Å⁻¹ apart."]}, "run_times": {"this_property": ["HSE06 single point with band energies, 2 runs (10 atoms): 14 s (12 k-points, bands at 1 k-point) and 63 s (24 k-points, bands at 6 k-points) on 16 vCPUs (Intel Xeon).", "HSE06+SOC single point with band energies (10 atoms, 12 k-points, bands at 1 k-point): 43 s on 32 vCPUs (Intel Xeon).", "Together these used 43 vCPU-minutes."]}}